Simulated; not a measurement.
{"formula": "TaPt3", "space_group": "P2_1/m", "property": "relaxed structure and ground state", "method": {"name": "BEEF-vdW", "program": "VASP 6.6.1", "in_general": "The crystal is relaxed with density functional theory in VASP, a plane-wave PAW code, using BEEF-vdW, a nonlocal van der Waals functional that was trained on molecules, solids and surfaces, with spin. DFT starts from a learned potential's guess (PET-MAD or PET-OMat) where that lies near the starting structure, and from the starting structure too where the guess goes far. A few collinear magnetic orders are tried wherever a moment survives, and the relaxation keeps the starting symmetry unless such an order lowers it. All this is at 0 K, for perfectly ordered crystals, without zero-point energy, spin–orbit coupling or a Hubbard U. VASP gives the energies, forces and stresses, and our own optimiser moves the atoms and the cell, with the stress corrected for the finite cutoff."}, "values": {"volume_Å3_per_atom": 16.11, "density_g_per_cm3": 19.75, "formation_energy_eV_per_atom": -0.684, "band_gap_eV": 0.0, "magnetic_order": "none"}, "structure": {"cell": {"a": 4.947, "b": 5.624, "c": 9.424, "beta": 100.6}, "sites": [["Ta", "2e", 0.121, 0.25, 0.3775], ["Ta", "2e", 0.2877, 0.25, 0.8727], ["Pt", "2e", 0.7076, 0.25, 0.1281], ["Pt", "2e", 0.893, 0.25, 0.6244], ["Pt", "4f", 0.2086, 0.0012, 0.1229], ["Pt", "4f", 0.3795, -0.0013, 0.6255]], "relaxed_in": "BEEF-vdW", "starting_structure": "a measured one from the Crystallography Open Database", "before_relaxation": {"space_group": "P2_1/m", "cell": {"a": 4.869, "b": 5.537, "c": 9.267, "beta": 100.59}, "sites": [["Ta", "2e", 0.125, 0.25, 0.375], ["Ta", "2e", 0.2917, 0.25, 0.875], ["Pt", "2e", 0.7083, 0.25, 0.125], ["Pt", "2e", 0.875, 0.25, 0.625], ["Pt", "4f", 0.2083, 0, 0.125], ["Pt", "4f", 0.375, 0, 0.625]]}}, "measured": ["Measured at an unlisted temperature: a = 4.869 Å, b = 5.537 Å, c = 9.267 Å and β = 100.59° (Transactions of the Metallurgical Society of AIME 233, 855, 1965; COD 1523695). The relaxed volume is 4.9% larger. In the measured cell, the relaxed fractional coordinates put every atom within 0.09 Å of its measured place."], "notes_on_the_results": {"notes": ["Relaxed TaPt₃: space group P2_1/m, 16 atoms in the primitive cell, 16.11 Å³ per atom, 19.75 g/cm³", "Neighbours: Ta1 has 12 Pt at 2.77 to 2.88 Å [anticuboctahedron]. Ta2 has 12 Pt at 2.76 to 2.88 Å [cuboctahedron]. Pt1 has 8 Pt (2 at 2.81, 2 at 2.83 and 4 at 2.85 Å) and 4 Ta (2 at 2.81, 1 at 2.82 and 1 at 2.88 Å) [cuboctahedron]. Pt2 has 4 Ta (1 at 2.76, 1 at 2.77 and 2 at 2.81 Å) and 8 Pt at 2.79 to 2.91 Å [anticuboctahedron]. Pt3 has 8 Pt at 2.80 to 2.89 Å and 4 Ta at 2.83 to 2.88 Å [cuboctahedron]. Pt4 has 8 Pt at 2.79 to 2.91 Å and 4 Ta (2 at 2.83 and 2 at 2.84 Å) [anticuboctahedron]. The shortest Ta–Ta distance is 3.96 Å.", "Formation energy: −0.684 eV per atom, from bcc Ta (space group Im-3m) and fcc Pt (space group Fm-3m, ferromagnetic in BEEF-vdW, unlike the real metal).", "Magnetism: no moments. No lower state came from starting with parallel spins.", "Band gap (BEEF-vdW): none, so it is a metal. The density of states at the Fermi level, averaged over about 0.1 eV, is 0.38 per eV per atom."]}, "run_times": {"this_calculation": ["The learned potential PET-MAD, first guess at the structure, which DFT may not use (16 atoms): 11 s on 4 vCPUs (AMD EPYC).", "VASP, BEEF-vdW single point, 4 runs (16 atoms): from 3.4 min (192 k-points) to 7.6 min (24 k-points, spin-polarised, light settings) on 32 vCPUs, summing to 21 min.", "The learned potential PET-OMat, finite-difference Hessian to precondition DFT's relaxation (16 atoms): 8 s on 4 vCPUs (Intel Xeon).", "VASP, BEEF-vdW relaxation (16 atoms, 90 k-points, 4 steps): 8.5 min on 32 vCPUs (Intel Xeon).", "VASP, BEEF-vdW single point with band energies (16 atoms, 192 k-points, bands at 168 k-points): 12 min on 32 vCPUs (AMD EPYC).", "Together these used 22 vCPU-hours."]}}